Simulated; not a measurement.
{"formula": "FrTbTe2", "space_group": "R-3m", "property": "refractive index and optical absorption", "method": {"name": "r²SCAN+rVV10 by independent particles, moved to HSE06's gap, without excitons, local fields, phonons or spin–orbit coupling", "program": "our DFT code", "known_error": "We have no test with 4f electrons held in the core, and in our tests on 54 other crystals with direct gaps over 1.2 eV, it missed the refractive index measured below the gap by 3% on average."}, "notes": ["If p, d or f levels of Te form a band edge, spin–orbit coupling mixes them, which can brighten a weak or forbidden transition, though not one that parity forbids. The 4f electrons of Tb are held in the core, so every transition from or to them is missing, and the real crystal can absorb light below these onsets.", "The onsets share the error of HSE06's gap. In our tests on six semiconductors with 4f electrons in the core, HSE06's gap was narrower than the measured one, mostly an edge of absorption, by 0.35 eV on average and by up to 0.6.", "The remaining notes are on the crystal's structure and ground state.", "Nearly all the compounds of Fr from which the hull is built are copies of like elements' compounds, so a missing competing phase is likelier than usual.", "Tb is calculated as trivalent, with its 4f electrons held in the core, so their moment and levels are left out. Its PAW file is pslibrary's, regenerated with an added f projector that was set by agreement with VASP.", "The gap in r²SCAN+rVV10 is typically 20 to 30% too narrow, by our tests.", "With spin–orbit coupling a gap in r²SCAN+rVV10 is usually too narrow, so it needn't be nearer the real one than the gap without.", "The ground state's values with spin–orbit coupling are our DFT code's without it, plus the changes that VASP finds in r²SCAN, since our DFT code can't add it with our PAW files that hold 4f electrons in the core."], "caution": "Some of these results are doubtful; see the notes after them.", "values": {"refractive_index_at_long_wavelengths": 2.51, "electronic_permittivity": 6.29, "refractive_index_at_589_nm": 2.83, "refractive_index_at_589_nm_by_polarisation": {"across c": 2.87, "along c": 2.73}, "birefringence_at_long_wavelengths": 0.08, "birefringence_at_589_nm": 0.143, "abbe_number": null, "onset_of_direct_absorption_at_1_per_μm_eV": 2.67, "onset_above_band_gap_eV": 0.8, "onset_of_direct_absorption_at_10_per_μm_eV": 2.76, "direct_absorption_at_589_nm_per_μm": 0, "efficiency_of_an_ideal_solar_cell_0.5_μm_thick_by_direct_absorption_percent": 6.3}, "structure": {"cell": {"a": 4.513, "c": 27.098}, "sites": [["Fr", "3a", 0, 0, 0], ["Tb", "3b", 0, 0, 0.5], ["Te", "6c", 0, 0, 0.2293]], "relaxed_in": "r²SCAN+rVV10", "starting_structure": "a guess, made by putting other elements into another crystal's structure, with its cell estimated from like compounds, by learned potentials and a fit to DFT's volumes"}, "ground_state": {"method": "r²SCAN+rVV10", "program": "our DFT code", "energy_above_hull_meV_per_atom": 0, "magnetic_order_without_4f_moments": "none"}, "notes_on_the_results": {"notes": ["Every transition is moved up by 0.37 eV, which makes the least direct gap 2.36 eV, as in HSE06. The band gap in HSE06 is 1.86 eV, and without phonons nothing is absorbed between the two.", "The transition across r²SCAN+rVV10's least direct gap, at Γ, is weak: its Kane energy 2|p|²/m is 0.05 eV, as a mean over polarisations (0.07 across c and 0.00 along c). That is summed over the 2 transitions within about 0.03 eV of the lowest. The first transition at that point whose mean Kane energy is 1 eV or more lies 0.29 eV higher.", "Direct absorption that is under 1 per μm, but can still matter in a thick piece, begins at the least direct gap of 2.36 eV.", "The polarisations' onsets lie close together: their spread, from where one reaches 1 per μm to where all do, is 0.05 eV.", "Up to 9 eV, the mean ε₂, smoothed by 0.1 eV, has peaks of 9.6 at 3.2 eV, 8.7 at 5.2 eV and 8.3 at 6.0 eV.", "The mean index rises by 0.4533 from 656 to 486 nm, for an Abbe number of 4.0, which doesn't count, since the crystal absorbs at or near those wavelengths.", "Sunlight (AM1.5G) offers 17.9 mA/cm² above the band gap of 1.86 eV, of which a film 500 nm thick on a mirror, with no reflection at its front, absorbs 4.5 by direct transitions. With only the radiative loss of a perfect absorber with that gap, a film's efficiency would be 6.3%. With so indirect a gap a real film also absorbs with a phonon's help, as silicon does, and could be far more efficient.", "Spin–orbit coupling, which is left out, narrows the least direct gap by an estimated 0.32 eV, and may move the onsets by as much. The absorption at 589 nm could then be much stronger. A solar cell's efficiency could be far from this one.", "The remaining notes are on the crystal's structure and ground state.", "The ground state's band edges weren't searched for again with spin–orbit coupling, so its gap with that may be too wide."]}, "run_times": {"this_property": ["Our DFT code, HSE06 single point with band energies (4 atoms, 100 k-points, bands at 2 k-points): 77 s on 16 vCPUs (AMD EPYC).", "Our DFT code, r²SCAN+rVV10 single point with independent-particle optics, 2 runs (4 atoms, 100 k-points): 30 s (1 k-point for the optics, 15 empty bands) and 9.4 min (33 empty bands, k·p interpolation between the k-points) on 4 vCPUs (Intel Xeon).", "Together these used 60 vCPU-minutes."]}}